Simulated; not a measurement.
{"formula": "Ti2RuPt", "space_group": "Cmcm", "property": "plasma frequency and Fermi velocity", "method": {"name": "r²SCAN", "program": "The DFT code and BoltzTraP2 26.3.1", "known_error": "In our tests on 28 metals, its plasma frequencies missed the measured ones by 13% in the median and were mostly too high, most of all in the magnets Fe and FeSn, at 1.7 and 2.6 times the measured."}, "notes": ["BoltzTraP2 interpolated the bands from 738 irreducible k-points. The sums over the Fermi surface are at 300 K, without spin–orbit coupling. The plasma frequency is Drude's, unscreened. All electrons are taken to have one mean free path λ, which isn't calculated. Correlations that make electrons heavier are left out."], "structure": {"cell": {"a": 5.924, "b": 9.222, "c": 4.419}, "sites": [["Ti", "8g", 0.241, 0.1115, 0.25], ["Ru", "4c", 0, 0.3792, 0.25], ["Pt", "4c", 0, 0.8394, 0.25]], "relaxed_in": "r²SCAN", "starting_structure": "a calculated one from the Alexandria database"}, "values": {"plasma_frequency_eV": 3.65, "rms_fermi_velocity_1e5_m_per_s": 3.3, "resistivity_times_mean_free_path_1e-16_ohm_m2": 13.1, "lowest_plasma_frequency_eV": 2.99, "highest_plasma_frequency_eV": 3.97, "resistivity_times_mean_free_path_along_best_axis_1e-16_ohm_m2": 10.8, "resistivity_times_mean_free_path_along_worst_axis_1e-16_ohm_m2": 18.1}, "ground_state": {"method": "r²SCAN", "program": "dft", "energy_above_hull_meV_per_atom": 65, "magnetic_order": "none"}, "notes_on_the_results": {"notes": ["The plasma frequency is 3.97 eV along b, 3.92 along a and 2.99 along c, with a root mean square of 3.65. On their own k-mesh, these sums have 0.71 states per eV and atom at the Fermi level.", "The resistivity times λ is 10.8 × 10⁻¹⁶ Ω m² along b, 12.4 along a and 18.1 along c, with a harmonic mean of 13.1."]}, "run_times": {"this_property": ["r²SCAN single point with band energies (8 atoms, 360 k-points, bands at 115 k-points): 12 s on 4 vCPUs (AMD EPYC).", "r²SCAN single point with band energies, 4 runs (8 atoms, 360 k-points): from 8 s to 12 s (both of those: bands at 320 k-points) on 16 vCPUs, summing to 41 s.", "BoltzTraP2, band interpolation and Boltzmann transport, 3 runs (8 atoms, 8 bands): from 3 s (115 irreducible k-points) to 5 s (738 irreducible k-points) on 4 vCPUs (AMD EPYC), summing to 12 s.", "Together these used 13 vCPU-minutes."]}}